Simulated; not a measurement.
{"material": "Cu₃Al with Pd on 9 of 18 Cu sites and Pb on 1 of 6 Al sites", "family": "alloyed compounds of solder joints and wire bonds", "design": {"compound": "Cu3Al", "pad_additive": "Pd", "pad_percent": 50, "solder_additive": "Pb", "solder_percent": 10}, "formula": "Cu9Pd9Al5Pb", "started_from": "a structure of the plain compound from a list of calculated crystals, which a learned potential may have relaxed", "space_group_of_that_start": "Pmmn", "method": "r²SCAN, at 0 K, with the cell and atoms relaxed and without spin–orbit coupling", "check_against_measurements": {"summary": "For plain compounds the change of volume passed its check against diffraction, where differences between two missed by 1.6 percentage points (root mean square, 106 crystals), or 2.1 for those of Fe and Co (19). So did an additive's effect on it in alloys without Fe or Co, missing by 0.8 in 10 series. The heat was compared with calorimetry on 52 crystals, and on 11 additions, whose effects it missed by 3.7 kJ for each mole of atoms, against a bar of 2.5, and the energy above rivals is unchecked.", "properties": {"change of volume": {"bar": "missed, with an error in an additive's effect of 1.01 percentage points in alloys with Fe or Co, the only ones that missed, against a bar of 1 and 1.7 for predicting no change", "least_change_taken_as_resolved": "2.2 percentage points"}, "heat of reaction": {"bar": "missed, with an error in a change of 11 kJ for each mole of atoms, against a bar of 8 and 27 for predicting no change", "least_change_taken_as_resolved": "11.1 kJ/mol of atoms"}}}, "warnings": "The compound is in the lowest of the ordered structures that were tried, which isn't always the one that is known, and it may form only when hot or under pressure. Most measured compounds of Cu, Ni, Fe and Co give out more heat than is calculated, so a positive heat needn't mean that one doesn't form. The rivals are the elements and a list of binary compounds, calculated in the same way, with no solid solutions or ternary compounds. Phonons aren't tested.", "volume_change_on_forming_from_the_solid_elements_percent": -5.56, "heat_of_formation_kJ_per_mole_of_atoms": -42.31, "energy_above_its_rivals_kJ_per_mole_of_atoms": 5.67, "rivals_lowest_mixture_by_shares_of_the_atoms": {"Cu": 0.375, "Pd2Al": 0.437, "PdAl": 0.125, "PdPb2": 0.062}, "largest_move_of_an_atom_on_relaxing_angstrom": 0.6, "largest_strain_of_the_cells_shape_percent": 12.6, "passes_the_test_of_stability": false, "test_of_stability": "On relaxing, no atom moves by over 0.6 Å and the cell's shape strains by at most 12%. The crystal also lies at most 5 kJ for each mole of atoms above its rivals, or, if the compound without additives already lies above its own rivals, at most 5 kJ more than that.", "volume_cubic_angstrom_per_atom": 13.693, "density_g_per_cm3": 9.458, "structure_before_relaxing": {"cell_angstrom": [[6.4204, 0.0, 0.0], [2.9643, 6.2266, 0.0], [0.4919, 1.2905, 8.2365]], "symbols": ["Al", "Al", "Cu", "Cu", "Cu", "Cu", "Pd", "Cu", "Al", "Al", "Cu", "Cu", "Pd", "Pd", "Pd", "Pd", "Al", "Pb", "Cu", "Cu", "Pd", "Pd", "Pd", "Pd"], "fractional_positions": [[0.55853, 0.22073, 0.77927], [0.44147, 0.27927, 0.22073], [0.39059, 0.55471, 0.94529], [0.60941, 0.94529, 0.05471], [0.80859, 0.22117, 0.02975], [0.64254, 0.55327, 0.19581], [0.19141, 0.27883, 0.97025], [0.02413, 0.6134, 0.13753], [0.2252, 0.8874, 0.1126], [0.10814, 0.94593, 0.55407], [0.05725, 0.22137, 0.27863], [0.27608, 0.61196, 0.38804], [0.47525, 0.88783, 0.36309], [0.3092, 0.21994, 0.52914], [0.85808, 0.9455, 0.30358], [0.6908, 0.28006, 0.47086], [0.89186, 0.55407, 0.44593], [0.7748, 0.6126, 0.8874], [0.72392, 0.88804, 0.61196], [0.94275, 0.27863, 0.72137], [0.14192, 0.5545, 0.69642], [0.97587, 0.8866, 0.86247], [0.52475, 0.61217, 0.63691], [0.35746, 0.94673, 0.80419]]}, "structure_after_relaxing": {"cell_angstrom": [[5.7533, 0.1027, -0.174], [2.7558, 6.8352, 0.2868], [0.2257, 1.9043, 8.5145]], "symbols": ["Al", "Al", "Cu", "Cu", "Cu", "Cu", "Pd", "Cu", "Al", "Al", "Cu", "Cu", "Pd", "Pd", "Pd", "Pd", "Al", "Pb", "Cu", "Cu", "Pd", "Pd", "Pd", "Pd"], "fractional_positions": [[0.49551, 0.26212, 0.74284], [0.49975, 0.24758, 0.24973], [0.34791, 0.56891, 0.94622], [0.68658, 0.8781, 0.08524], [0.76175, 0.20374, 0.00814], [0.57042, 0.5738, 0.20079], [0.28653, 0.21622, 1.00393], [0.10565, 0.57396, 0.19177], [0.18441, 0.89739, 0.07278], [0.1539, 0.92887, 0.56846], [-0.01279, 0.26751, 0.23764], [0.31945, 0.59318, 0.42056], [0.41141, 0.92181, 0.32462], [0.2423, 0.25871, 0.4953], [0.91457, 0.92906, 0.31573], [0.74426, 0.26569, 0.49395], [0.83332, 0.59667, 0.4241], [0.83368, 0.56669, 0.93945], [0.66763, 0.92917, 0.56647], [0.98679, 0.26171, 0.75219], [0.08442, 0.59203, 0.67054], [0.91045, 0.93352, 0.81935], [0.56923, 0.59946, 0.66039], [0.40301, 0.93402, 0.80983]]}, "additives_sites": "One ordered arrangement, the lowest that the learned potential PET-MAD found on relaxing candidates. It also gave the starting volume.", "run_times": ["search of arrangements with the learned potential PET-MAD (24 atoms): 192 s on 16 vCPUs (AMD EPYC).", "r²SCAN relaxation of the cell (24 atoms): 2,046 s on 16 vCPUs (Intel Xeon).", "r²SCAN relaxation of the cell (24 atoms): 2,455 s on 60 vCPUs (Intel Xeon).", "r²SCAN bands in the DFT code (24 atoms): 129 s on 60 vCPUs (Intel Xeon)."]}